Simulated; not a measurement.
{"formula": "PbS", "space_group": "P6_3/mmc", "property": "spin–orbit splittings at the band edges", "method": {"name": "r²SCAN with spin–orbit coupling", "program": "dft", "known_error": "In our tests on 11 semiconductors with no atom heavier than tellurium, r²SCAN's split-off energies were typically 5% under the measured ones (in Carrier and Wei, arXiv:cond-mat/0403409), while its gaps are usually too narrow, and its spin splittings have had only one test against measurement (Sakano et al., arXiv:1205.3005)."}, "notes": ["The bands, and so the gap, were made self-consistent with spin–orbit coupling, with no atom moved.", "The crystal has an inversion, which with time reversal keeps every level twofold, so no band's spins are split.", "The ground state's gap with the coupling is from another run, whose band edges were sought in another way.", "The remaining notes are on the crystal's structure and ground state.", "Without spin–orbit coupling, the gap in r²SCAN+rVV10 of a compound of Pb, Bi or Po can be far wider than the real one, as it is in PbTe and Bi₂Te₃.", "With spin–orbit coupling a gap in r²SCAN+rVV10 is usually too narrow, so it needn't be nearer the real one than the gap without."], "values": {"r²SCAN_gap_without_the_coupling_eV": 1.7, "r²SCAN_gap_with_the_coupling_eV": 0.94, "valence_top_at": "H", "conduction_bottom_at": "H", "valence_spin_splitting_meV": 0, "valence_spin_splitting_coefficient_α_eV_Å": 0, "conduction_spin_splitting_meV": 0, "conduction_spin_splitting_coefficient_α_eV_Å": 0}, "measured": ["Measured on PbS (galena, Fm-3m): band gap 0.4 eV.", "Measured on PbS (phase not stated): band gap 0.4 eV (195 K).", "Measured on PbS (NaCl type, Fm-3m): band gap 0.42 eV (300 K, direct)."], "structure": {"cell": {"a": 4.973, "c": 5.954}, "sites": [["Pb", "2c", "1/3", "2/3", 0.25], ["S", "2d", "1/3", "2/3", 0.75]], "relaxed_in": "r²SCAN+rVV10", "starting_structure": "a calculated one from the Alexandria database"}, "ground_state": {"method": "r²SCAN+rVV10", "program": "dft", "energy_above_hull_meV_per_atom": 154, "magnetic_order": "none"}, "notes_on_the_results": {"notes": ["Without the coupling, neither edge is a threefold level that lies clear of the other bands, so no split-off energy is given.", "The remaining notes are on the crystal's structure and ground state.", "The crystal lies 154 meV per atom above another structure of this formula, a measured one (COD 9013402) in space group Fm-3m."]}, "run_times": {"this_property": ["r²SCAN single point, 2 runs (4 atoms): 5 s (100 k-points) and 7 s (448 k-points) on 4 vCPUs (AMD EPYC).", "r²SCAN single point with band energies, 3 runs (4 atoms, 100 k-points): from 5 s (bands at 15 k-points) to 7 s (bands at 70 k-points) on 4 vCPUs (AMD EPYC), summing to 17 s.", "r²SCAN+SOC single point with band energies (4 atoms, 100 k-points, with a search for the band edges over many further k-points): 6 s on 16 vCPUs (AMD EPYC).", "Together these used 3.5 vCPU-minutes."]}}